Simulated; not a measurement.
{"material": "amorphous B₁O₀.₆N₀.₆ on monolayer WS₂", "family": "amorphous insulators on monolayer channels", "design": {"channel": "WS2", "host": "B", "guest": null, "share": 0.3, "nitrogen": 0.5}, "what": "band alignment of amorphous B₁O₀.₆N₀.₆ and monolayer WS₂, as the mean of 16 stacks", "method": "A stack is periodic, with one perfect trigonal prismatic sheet of 12 formula units between the two faces of a film of the insulator. The film was melted and quenched alone by the learned potential PET-MAD, with every mass set to 25 u, and four hydrogens on each face, which extra anions balance (two H₂O in an oxide). Restraints kept it within 21 Å, the anions apart, and each hydrogen on an anion near its face. That potential, with D3's dispersion, laid the sheet on the film and set the stack's height. Then r²SCAN+rVV10 relaxed its atoms for up to about eight steps at Γ, and r²SCAN at one other k-point lined up the sheet and the film's middle by the potentials at their atoms. The insulator's edges are medians over 6 cells of the glass alone, which PET-MAD quenched and r²SCAN relaxed. They are from PBE0 with 1/ε∞ of exact exchange, in one snapshot of PET-MAD's zero-point and 300 K vibrations. The sheet is cut from the 2H crystal, as r²SCAN+rVV10 relaxes that. Its edges are the free sheet's in HSE06, each moved as spin–orbit coupling moves r²SCAN's. The code is our DFT code, but for the crystal, the spin–orbit shifts and the glass's ε∞, which are VASP's. The optical permittivity is from r²SCAN in VASP.", "check_against_measurements": {"summary": "This method failed its check, against 20 barriers for holes by photoemission on MoS₂ and WS₂ of one or more layers. A change of insulator was 1.31 eV off (root mean square), where 0.5 was allowed and predicting no change gives 1.28. The values were 1.0 eV off, and the worst, one each of TiO₂ and ZnO, 2.5 eV. Three changes of channel on silica were 0.95 eV off, against 0.57. Six conduction edges by internal photoemission were from 0.4 eV too low to 1.4 eV too high. These figures are from before hydrogen was tethered to the anions in the melt. The channel's gap, which the barrier for electrons subtracts, is unchecked, as are the density, the permittivity and the bonds.", "properties": {}}, "caveats": ["The barriers rest on the dipoles of the film's faces, which the potential and the assumed amount of hydrogen set, and the standard errors leave that out. The potential feels no long-range field, and nothing keeps a film unpolarised. So a stack's barriers are for the film's middle, between faces whose own can differ by 2 eV. An insulator that is grown on a sheet may meet it quite differently, and its screening of the sheet's gap isn't included.", "A stack has a gap if r²SCAN gives it over 0.3 eV at its one k-point. The others are averaged in, and the mean is unsound if they are the majority.", "By our own rule, a cell is partly crystallised if its cations' strongest Bragg peak is over half a perfect crystal's. Glassy ones have 0.15 to 0.4 of it, and some lie between.", "The hybrid's gaps of these glasses can miss those of real films by about 2 eV either way. Silica's is 9.9 eV against a measured 8.9 (Afanas'ev and Stesmans, 2000).", "The quick quench leaves defects in some films, such as molecules of water, or silicon with under four anions."], "percent_of_stacks_with_a_gap": 62.5, "channel_gap_ev": 2.09, "values": {"electron_barrier_ev": 2.355, "hole_barrier_ev": 2.454, "insulator_gap_ev": 6.899, "density_g_cm3": 1.727, "optical_permittivity": 2.635}, "standard_errors_of_sampling": {"electron_barrier_ev": 0.259, "hole_barrier_ev": 0.265, "insulator_gap_ev": 0.292, "density_g_cm3": 0.038, "optical_permittivity": 0.04}, "standard_deviation_between_stacks_ev": 0.857, "with_the_glass_edges_from": {"r2scan": {"electron_barrier_ev": 1.621, "hole_barrier_ev": 0.703}, "hse06": {"electron_barrier_ev": 1.755, "hole_barrier_ev": 1.343}, "dielectric_dependent_pbe0_at_rest": {"electron_barrier_ev": 2.512, "hole_barrier_ev": 2.434}}, "partly_crystallised_but_counted_with_the_rest": {"stacks": "0 of 16", "cells_of_the_glass": "0 of 6"}, "estimate_for_four_sheets": {"how": "No such stack was calculated. Four free sheets' edges are placed by the potentials at their outermost sheet's atoms, in the monolayer's line-up. They are from a 6×6 k-mesh, which can widen the gap by about 0.1 eV.", "electron_barrier_ev": 2.39, "hole_barrier_ev": 2.835, "channel_gap_ev": 1.674}, "definitions": "The barrier for holes is the channel's valence edge less the insulator's, and that for electrons is the insulator's conduction edge less the channel's. By our own rule, the glass's valence edge passes over one filled level for every 20 anions, which in oxides usually puts it 0.2 to 0.7 eV under the highest, and with nitrogen can put it further. Its conduction edge passes over up to as many empty levels that are spread over fewer than ten atoms.", "run_times": ["r²SCAN and HSE06 on the channel in our DFT code, 2 runs (3 to 12 atoms): 22 to 28 s each on 16 vCPUs (AMD EPYC, Intel Xeon).", "melt, quench and vibrations of the glass with PET-MAD, 6 runs (143 atoms): 3,389 to 4,560 s each on 4 vCPUs (AMD EPYC).", "r²SCAN relaxation of the glass in our DFT code, 6 runs (143 atoms): 222 to 706 s each on 16 vCPUs (AMD EPYC).", "levels of the glass in our DFT code, once with HSE06 and twice with dielectric-dependent PBE0, 6 runs (143 atoms): 237 to 457 s each on 16 vCPUs (AMD EPYC, Intel Xeon).", "melt and quench of the film with PET-MAD, 16 runs (174 atoms): 1,191 to 3,802 s each on 4 vCPUs (AMD EPYC, Intel Xeon).", "relaxation of the sheet on the film with PET-MAD and D3, 16 runs (210 atoms): 469 to 1,260 s each on 4 vCPUs (AMD EPYC).", "r²SCAN+rVV10 relaxation of the stack in our DFT code, 16 runs (210 atoms): 71 to 200 s each on 16 vCPUs (AMD EPYC, Intel Xeon)."]}